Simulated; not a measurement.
{"film": "amorphous In–Ga–Zn oxide (In:Ga:Zn = 1:3:6)", "defect": "an oxygen vacancy", "method": "Plane-wave PAW DFT in VASP 6.6.1, with the potentials In_d, Ga_d_GW, Zn, O and H, at 450 eV, in a periodic amorphous cell of about 72 metal atoms, made self-consistent at the one k-point (¼, ¼, ¼). Each run begins with a rough one in PBEsol, which in a charged cell gives a BRMIX warning, as it starts from neutral atoms. Every run is a single point at a structure that r²SCAN relaxed in our DFT code, in a cell that a learned potential had quenched. A defect's structure is a minimum from a search about one site. It needn't be the lowest there, nor its charge the stable one. The cell has one defect for about 100 O, and a uniform background cancels any charge. Its O are matched to the perfect film's by the least movement, which also names any vacant site, and a distance from the defect is from the nearest of that site and its H. r²SCAN and LAK are meta-GGAs, and HSE06 is a screened hybrid. A shift is a core electron's binding energy, as XPS sees it, less its element's mean in the perfect cell. An initial-state shift has no hole, and is that of the depth of r²SCAN's 1s level, for the metals too. A shift with the hole comes from the cost in total energy of taking an electron from one atom's O 1s, In 3d, Ga 2p or Zn 2p shell and out of the cell, while the valence electrons relax, without spin, and the atoms and the other core electrons are held. That cost less the 1s level's depth is set against its mean over eight O, or two atoms of that metal, drawn at random from the perfect cell, and the difference is added to the initial-state shift. A defect's cell is aligned with the perfect one on the levels of the half of the atoms that lie furthest from the defect. The atoms described are any hydroxyl's O, the nearest metal to any H on metal and, where electrons are trapped, the nearby metal or pair of metals whose spheres gain most s electrons in r²SCAN. Beside an H, those must also match the metals that hold the electrons in our DFT code. If that leaves no O or no metal, the most changed one is added, which is that within 4 Å whose 1s level the defect moves most, up or down. In, Ga and Zn count as bonded to O within 2.65, 2.35 and 2.5 Å, and to H within 2.45, 2.2 and 2.25, and H to O within 1.3.", "film's_making": "The film is modelled by 8 cubic, periodic and stoichiometric cells of 154 atoms, with no surface and no hydrogen of their own. A learned potential cooled each from a melt, at 10 K/ps from 1,900 to 700 K, at no pressure. r²SCAN relaxed the cells to zero pressure, though a cube keeps a shear stress of about 1 GPa, and aged them: it put a vacancy (neutral, and +2) or a proton at each O, or a hydride beside each metal atom, relaxed, undid that and relaxed again, and kept any form that was over 0.04 eV lower with no O–O or metal–metal bond. A wider search can still find lower ones. A sputtered or ALD film isn't made so, and its structure may differ.", "known_errors": "An initial-state shift can have the wrong sign beside a defect: in our first 450 or so defects, r²SCAN's hole added 0.4 to 1.0 eV at a hydroxyl, and took 0.3 to 1.0 eV from a metal with trapped electrons, 0.2 ± 0.1 from a hydride's metal and 0.1 ± 0.2 from an O beside a vacancy. Beside a charged defect that was alone, with no free carriers, the shifts would be roughly 0.2 eV higher for each positive charge and lower for each negative one, which can be 100% of them, and that isn't added. The few drawn atoms leave the zero of the shifts with a hole unsure by about 0.04 eV, or 8% of a shift of 0.5 eV. In five defects' cells, a cutoff of 600 eV or four k-points moved r²SCAN's shifts by at most 0.01 eV, or 2% of their mean size. Between gases, such shifts were within about 5% of those of PySCF with all electrons, though each metal had only two or three gases. No larger cell was tried, and no second code has repeated a film.", "lab_check": "Against hydroxyls' measured O 1s shifts in eight crystalline hydroxides and oxyhydroxides, r²SCAN's were 14% (0.16 eV) off on average, mostly too small, which passes our bar of 25%. LAK's and HSE06's were 12% off. In amorphous InGaZnO₄, ZnGa₂O₄ and ZnAl₂O₄, seven separations of O 1s from a metal's line, less the same in that metal's own oxide, were 92% (0.23 eV) off in r²SCAN, which misses that bar, though the sources themselves scatter by 0.1 to 0.3 eV. The shifts of metal–metal bonds in GaSe and InSe had the right sign and were 33% too small, but are too few for a test. No shift at a vacancy or a hydride was checked.", "series": "XPS shifts: oxygen vacancies in amorphous In–Ga–Zn oxide (In:Ga:Zn = 1:3:6)", "cell": {"name": "cell 6, site 124", "atoms_with_no_defect": "In7 Ga21 Zn42 O84", "side_Å": 12.43, "film's_density_g/cm³": 5.44}, "charge": "0", "metals_about_the_vacant_site_in_the_perfect_film": "GaZn2", "atoms_within_4_Å_of_the_defect_or_described_below,_by_their_numbers_in_this_cell,_xyz_in_Å": "the vacant site: 0.00 0.00 0.00; Zn 31: -0.99 0.33 0.78; Ga 7: 1.28 -0.83 0.53; O 132: -2.21 1.05 -0.58; O 114: 2.31 -0.35 -1.01; Ga 21: 2.02 1.42 -1.37; Zn 61: -1.30 1.11 -2.29; O 152: 1.71 2.45 0.14; O 141: 0.65 1.52 -2.58; O 74: -2.51 -1.06 1.52; O 99: 2.59 -0.25 1.87; O 77: -1.61 1.72 2.20; O 116: 1.78 -2.65 0.51; O 148: -0.42 -2.67 1.85; Zn 46: 2.26 1.68 1.86; O 117: -0.99 -0.63 -3.20; Zn 49: -1.32 -1.45 3.03; O 147: -1.66 -3.17 -0.95; Zn 39: -3.73 -0.02 0.02; Zn 40: 0.22 -3.73 -0.08; Zn 51: -2.20 -2.91 0.96; Zn 50: 0.82 -0.07 -3.73; Ga 14: -0.43 1.48 3.55; Zn 59: -0.93 -2.60 -2.81; Zn 48: 0.32 3.95 0.33", "atoms": [{"line": "O 1s of atom 99", "is": "the most changed O within 4 Å", "neighbours_(and_how_many_O_each_metal_has)": "Zn at 1.95 Å (4 O), Ga at 1.96 Å (3 O), Zn at 1.98 Å (4 O), In at 2.21 Å (5 O)", "from_the_defect_Å": 3.21, "in_the_perfect_film": "Ga at 1.85 Å (4 O), Zn at 1.90 Å (4 O), Zn at 1.91 Å (4 O)", "moved_from_there_Å": 0.19, "initial-state_shift_in_r²SCAN_eV": 0.19, "of_which_the_change_from_the_perfect_film_eV": 0.54, "shift_with_the_hole_eV": {"r²SCAN": 0.04, "LAK": 0.02, "HSE06": 0.03}}, {"line": "Ga 2p of atom 7", "is": "a metal with a share of the trapped electrons", "neighbours": "O at 1.89, 1.92 and 1.96 Å; nearest metal Zn at 2.56 Å", "from_the_defect_Å": 1.62, "in_the_perfect_film": "O at 1.82, 1.82, 1.85 and 1.91 Å; nearest metal Ga at 3.00 Å", "moved_from_there_Å": 0.31, "s_electrons_gained_in_r²SCAN": 0.11, "initial-state_shift_in_r²SCAN_eV": -0.07, "of_which_the_change_from_the_perfect_film_eV": 0.53, "shift_with_the_hole_eV": {"r²SCAN": -0.52, "LAK": -0.54, "HSE06": -0.57}}, {"line": "Zn 2p of atom 31", "is": "a metal with a share of the trapped electrons", "neighbours": "O at 1.97, 2.08 and 2.19 Å; nearest metal Ga at 2.56 Å", "from_the_defect_Å": 1.3, "in_the_perfect_film": "O at 1.91, 1.95, 1.95 and 2.00 Å; nearest metal Zn at 2.68 Å", "moved_from_there_Å": 0.65, "s_electrons_gained_in_r²SCAN": 0.06, "initial-state_shift_in_r²SCAN_eV": 0.68, "of_which_the_change_from_the_perfect_film_eV": 0.94, "shift_with_the_hole_eV": {"r²SCAN": 0.05, "LAK": 0.04, "HSE06": 0.0}}], "other_atoms_within_4_Å": {"columns": "the atom (and its neighbours), its distance from the defect in Å, its initial-state shift in r²SCAN, and the change in that from the perfect film, in eV", "rows": ["O 132 (Zn4) 2.52 -0.08 -0.08", "O 114 (Ga2Zn) 2.55 -0.14 0.25", "Ga 21 (4 O) 2.83 -0.20 0.14", "Zn 61 (4 O) 2.86 0.24 0.30", "O 152 (InGaZn2) 2.99 0.19 0.07", "O 141 (GaZn3) 3.06 0.07 0.04", "O 74 (Zn5, was Zn4) 3.12 -0.13 -0.04", "O 77 (InGaZn) 3.22 0.04 -0.21", "O 116 (Ga2Zn2, was GaZn2) 3.23 -0.15 0.28", "O 148 (GaZn3) 3.27 -0.56 -0.29", "Zn 46 (4 O) 3.37 -0.02 0.22", "O 117 (Zn4) 3.41 0.07 0.01", "Zn 49 (4 O) 3.61 0.43 0.08", "O 147 (GaZn3) 3.71 0.44 -0.01", "Zn 39 (4 O) 3.73 -0.03 -0.20", "Zn 40 (5 O) 3.74 0.50 0.23", "Zn 51 (4 O) 3.77 0.24 -0.05", "Zn 50 (4 O) 3.82 0.03 0.07", "Ga 14 (4 O) 3.87 0.28 -0.07", "Zn 59 (4 O) 3.94 0.29 0.06", "Zn 48 (4 O) 3.97 0.38 0.04"]}, "initial-state_shifts_in_r²SCAN_of_the_cell's_83_O": {"mean_change_from_the_perfect_film_of_the_11_within_4_Å_eV": 0.05, "greatest_eV": {"here": 1.16, "at_the_same_sites_in_the_perfect_film": 1.05}, "number_over_+0.8_eV": {"here": 3, "at_the_same_sites_in_the_perfect_film": 3}}, "mean_seconds_for_one_hole_on_16_vCPUs,_with_the_last_two_starting_from_r²SCAN's_orbitals": {"the start in PBEsol": 193, "r²SCAN": 220, "LAK": 282, "HSE06": 1967}, "run_times": ["r²SCAN ground state, with core levels and field gradients, in VASP, 2 runs (153 to 154 atoms): 434 to 533 s each on 16 vCPUs (Intel Xeon).", "single points with a core hole in r²SCAN, then LAK, then HSE06, in VASP, 3 runs (153 atoms): 2,407 to 2,798 s each on 16 vCPUs (AMD EPYC, Intel Xeon).", "LAK ground state, with core levels and field gradients, in VASP (153 atoms): 603 s on 16 vCPUs (AMD EPYC).", "HSE06 ground state, with core levels and field gradients, in VASP (153 atoms): 3,313 s on 16 vCPUs (AMD EPYC)."]}